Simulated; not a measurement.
{"formula": "AuInO2", "space_group": "R-3m", "property": "refractive index and optical absorption", "method": {"name": "r²SCAN by independent particles, moved to HSE06's gap, without excitons, local fields, phonons or spin–orbit coupling", "program": "dft", "known_error": "In our tests on 54 crystals with direct gaps over 1.2 eV, it missed the refractive index measured below the gap by 3% on average, while Abbe numbers were about a quarter too high, and absorption near the edge was often only half the measured."}, "notes": ["If p, d or f levels of Au form a band edge, spin–orbit coupling mixes them, which can brighten a weak or forbidden transition, though not one that parity forbids, and can shrink the spread between polarisations.", "The onsets share the error of HSE06's gap. In our tests on 31 oxides and halides of Zn, Cd, Ga, In, Ge, Sn or Sb, HSE06's gap was nearly always narrower than the measured one, by 0.55 eV on average.", "The remaining notes are on the crystal's structure and ground state.", "The gap of an oxide of Zn, Cd, In or tetravalent Sn in r²SCAN is often half the real one."], "caution": "Some of these results are doubtful; see the notes after them.", "values": {"refractive_index_at_long_wavelengths": 2.29, "electronic_permittivity": 5.26, "refractive_index_at_589_nm": 2.4, "refractive_index_at_589_nm_by_polarisation": {"across c": 2.48, "along c": 2.23}, "birefringence_at_long_wavelengths": 0.185, "birefringence_at_589_nm": 0.25, "abbe_number": null, "onset_of_direct_absorption_at_1_per_μm_eV": 3.3, "onset_above_band_gap_eV": 2.25, "onset_of_direct_absorption_at_10_per_μm_eV": 4.2, "direct_absorption_at_589_nm_per_μm": 0, "efficiency_of_an_ideal_solar_cell_0.5_μm_thick_by_direct_absorption_percent": 1.4}, "structure": {"cell": {"a": 3.32, "c": 18.549}, "sites": [["Au", "3a", 0, 0, 0], ["In", "3b", 0, 0, 0.5], ["O", "6c", 0, 0, 0.1105]], "relaxed_in": "r²SCAN", "starting_structure": "a calculated one from the Open Quantum Materials Database"}, "ground_state": {"method": "r²SCAN", "program": "dft", "energy_above_hull_meV_per_atom": 26, "magnetic_order": "none"}, "notes_on_the_results": {"notes": ["Every transition is moved up by 1.09 eV, which makes the least direct gap 2.47 eV, as in HSE06. The band gap in HSE06 is 1.04 eV, and without phonons nothing is absorbed between the two.", "The transition across r²SCAN's least direct gap, at Γ, is forbidden or nearly so: its Kane energy 2|p|²/m is under 0.01 eV. The first transition at that point whose mean Kane energy is 1 eV or more lies 2.26 eV higher.", "Direct absorption that is under 1 per μm, but can still matter in a thick piece, begins at the least direct gap of 2.47 eV.", "Some polarisation reaches 1 per μm at 3.15 eV, and at 4.09 eV all of them do, a spread of 0.94 eV. By axis, it is first reached at 3.15 eV across c and 4.09 eV along c. In between, the strongest absorption falls back to 2.0 per μm, at 4.08 eV.", "Up to 9 eV, the mean ε₂, smoothed by 0.1 eV, has a peak of 9.8 at 5.2 eV.", "The mean index rises by 0.0927 from 656 to 486 nm, for an Abbe number of 15.1, which doesn't count, since the crystal absorbs at or near those wavelengths.", "Sunlight (AM1.5G) offers 46.0 mA/cm² above the band gap of 1.04 eV, of which a film 500 nm thick on a mirror, with no reflection at its front, absorbs 2.2 by direct transitions. With only the radiative loss of a perfect absorber with that gap, a film's efficiency would be 1.4%. With so indirect a gap a real film also absorbs with a phonon's help, as silicon does, and could be far more efficient.", "Spin–orbit coupling, which is left out, narrows the least direct gap by 0.20 eV, and may move the onsets by as much."]}, "run_times": {"this_property": ["HSE06 single point with band energies (4 atoms, 256 k-points, bands at 1 k-point): 7 s on 16 vCPUs (AMD EPYC).", "r²SCAN single point with independent-particle optics (4 atoms, 578 k-points, 289-point k-mesh for the optics, 36 bands, k·p interpolation between the k-points): 19 s on 4 vCPUs (AMD EPYC).", "r²SCAN single point with independent-particle optics (4 atoms, 578 k-points, 1 k-point for the optics, 7 empty bands): 6 s on 4 vCPUs (AMD EPYC).", "Together these used 3.5 vCPU-minutes."]}}